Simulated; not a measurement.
{"formula": "RbBiAuCl6", "space_group": "C2", "property": "magnetic ground state among collinear orders", "method": {"name": "r²SCAN+rVV10", "program": "dft", "known_error": "On insulators without a U in our tests, it told rightly whether a magnet has a net moment or is an antiferromagnet in 124 of 135, missed measured ordered moments by 0.4 μB on average, and gave an order to 9 of 22 that really have none. Its competing phases and elements may have used any of our builds. Put on one zero, their energies agreed within 0.13 meV per atom in nine of ten, but about one magnetic run in fifty ended in another state."}, "notes": ["The moments are spins alone, and a site's is that within a sphere whose radius is about 0.4 of its atom's shortest bond.", "A label such as Cl1 counts that element's sites, in the structure's order.", "The values with spin–orbit coupling rest on a further run, with no atom moved and the spins started along c. All the others leave it out.", "Without a U, the gap in r²SCAN+rVV10 of a compound with moments on an open d shell can be several times too narrow."], "caution": "Some of these results are doubtful; see the notes after them.", "structure": {"cell": {"a": 7.408, "b": 11.355, "c": 6.95, "beta": 96.92}, "sites": [["Rb", "2a", 0, 0, 0], ["Bi", "2b", 0, 0.3494, 0.5], ["Au", "2b", 0, 0.6995, 0.5], ["Cl", "4c", 0.1263, 0.5491, 0.7265], ["Cl", "4c", 0.1696, 0.2129, 0.7604], ["Cl", "4c", 0.187, 0.8504, 0.681]], "relaxed_in": "r²SCAN+rVV10", "starting_structure": "a calculated one from the Alexandria database"}, "values": {"magnetic_order": "antiferromagnetic", "kind_of_order_is_decided_in_this_method": true, "net_moment_μB_per_formula_unit": 0.0, "site_moments_μB": {"Au": [0.45, -0.45], "Cl1": [0.11, -0.11], "Cl3": [0.1, -0.1]}, "with_spin_orbit": {"sizes_of_spin_moments_μB": {"Au": 0.44}}, "without_it_on_the_same_k_points": {"sizes_of_spin_moments_μB": {"Au": 0.45}}, "list_of_orders": [{"order": "the ground state's order (spins opposed in half of the Au–Au pairs at 6.78 Å and none at 6.95 Å)", "energy_meV_per_magnetic_atom": -1.0}, {"order": "spins opposed in all of the Au–Au pairs at 6.78 Å and none at 6.95 Å", "energy_meV_per_magnetic_atom": -1.0}, {"order": "spins opposed in all of the Au–Au pairs at 6.78 Å and all at 6.95 Å", "energy_meV_per_magnetic_atom": -1.0}, {"order": "spins opposed in half of the Au–Au pairs at 6.78 Å and all at 6.95 Å", "energy_meV_per_magnetic_atom": -0.8}, {"order": "parallel spins", "energy_meV_per_magnetic_atom": 0}]}, "ground_state": {"method": "r²SCAN+rVV10", "program": "dft", "energy_above_hull_meV_per_atom": 98}, "notes_on_the_results": {"notes": ["By their coarse meshes of k-points, the list's energies can be several meV off.", "Spins are opposed in half of the Au–Au pairs at 6.78 Å and in none at 6.95 Å. The spins form alternating (110) layers, 6.2 Å apart. With its spins parallel, the net moment is 1.00 μB per formula unit, which counts the spin outside the spheres too.", "This is the lowest state found from seven collinear starts. The list's distances and energies, per Au, are from rougher runs with fewer k-points, on the structure relaxed from parallel spins. With the full k-points, and relaxed only where that promised a gain, this state lies 1.0 meV per Au below parallel spins. Relaxing this order promised next to no gain, so its structure is the one to which the parallel start relaxed. The list leaves out further states, from −0.6 up."]}}